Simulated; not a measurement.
{"formula": "Sn3Bi3Sb", "space_group": "P-1", "property": "Bader charges", "method": {"name": "r²SCAN+rVV10, with Bader's analysis of the density", "program": "our DFT code", "known_error": "In our tests on over 100 crystals, our DFT code's and VASP's mean charges of an element differed by 0.01 e in the median, and by about 0.3 e at most, in perchlorates, where our DFT code's match a calculation with all the electrons."}, "notes": ["Sites are numbered by element in the order of the structure's list, and are given only where an element's atoms differ by 0.05 e or more.", "A Bader charge is not an oxidation state: in a salt it's usually smaller, and in an alloy it also counts how the atoms share the space.", "Our own script averages the atoms' charges, and gives any maximum of the density on a bond between two like atoms of a non-metal or metalloid to those atoms.", "Electrons between the atoms, as in an electride, count as an atom's unless the density has a maximum there.", "The values leave out spin–orbit coupling."], "caution": "The crystal's structure or ground state is in some doubt; see the notes after the results.", "values": {"mean_charges_e": {"Sn": 0.11, "Bi": -0.03, "Sb": -0.25}, "charges_of_unlike_sites_e": {"Bi1": 0.02, "Bi2": -0.09, "Bi3": -0.01}, "mean_basin_volumes_Å3": {"Sn": 28.2, "Bi": 32.6, "Sb": 31.6}}, "structure": {"cell": {"a": 7.01, "b": 6.986, "c": 9.345, "alpha": 90.04, "beta": 107.01, "gamma": 101.52}, "sites": [["Sn", "2i", 0.0476, 0.0994, 0.288], ["Sn", "2i", 0.1575, 0.5247, 0.4176], ["Sn", "2i", 0.3779, 0.1841, 0.1364], ["Bi", "2i", 0.2534, 0.7556, 0.9972], ["Bi", "2i", 0.3135, 0.945, 0.5728], ["Bi", "2i", 0.4665, 0.3964, 0.7097], ["Sb", "2i", 0.1051, 0.3155, 0.8537]], "relaxed_in": "r²SCAN+rVV10", "starting_structure": "a calculated one from the Alexandria database"}, "ground_state": {"method": "r²SCAN+rVV10", "program": "our DFT code", "energy_above_hull_meV_per_atom": 67, "magnetic_order": "none"}, "notes_on_the_results": {"notes": ["The remaining notes are on the crystal's structure and ground state.", "The crystal's relaxation moved far from the starting structure."]}, "run_times": {"this_property": ["Our DFT code, r²SCAN+rVV10 single point with Bader charges (14 atoms, 245 k-points): 23 s on 16 vCPUs (AMD EPYC)."]}}